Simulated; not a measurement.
{"series": "on bare Ge(100), with buckled dimers (p(2×2)): a precursor of Al dissociates at its bond to Me", "what_changes": "the rest of the precursor", "about": "These values are gathered from the members' own records, and the series may have further members that aren't given here. A pair of members is compared in the methods that have both. The methods disagree on it if two put it in opposite orders, each by more than any stated margin, and it's otherwise too close to tell if one is within that margin. Signs are counted likewise. A percentage is null where the mean size is within the margin. Agreement between methods doesn't show that they're right.", "quantities": [{"quantity": "the adsorption energy, in eV", "methods_and_checks": ["Plane-wave PAW DFT on slabs in the DFT code, with no zero-point terms. A learned potential proposed the structures, r²SCAN+rVV10 converged them, and any other method is a single point on those. This sort of step missed our check against measurements. Against 2 measured activation energies of water's and methanol's sticking on Si(001), with zero-point terms added, r²SCAN+rVV10 was off by 0.45 eV on average (123% of their mean size), and too low in each. On the same structures the error was 0.27 eV (74%) in HSE06-D3(BJ), 0.33 eV (92%) in rev-vdW-DF2, 0.15 eV (40%) in RPBE. An apparent activation energy of sticking is only a rough measure of the saddle's energy from the gas. No precursor was checked. RPBE has no dispersion term, so can put a state that dispersion binds, as it does a large adsorbed molecule, far too high. The methods' agreement is therefore also counted without it."], "members": [{"member": "AlMe₂(OiPr) monomer", "r²SCAN+rVV10": -2.06, "HSE06-D3(BJ)": -2.14, "rev-vdW-DF2": -1.65, "RPBE": -0.57}, {"member": "AlMe₃ monomer", "note": "Its own record lists a doubt. ", "r²SCAN+rVV10": -0.61, "HSE06-D3(BJ)": -0.68, "rev-vdW-DF2": -0.52, "RPBE": 0.25}], "agreement": {"margin": 0.03, "all methods but RPBE": {"on_each_member's_sign": {"agree": 2, "disagree": 0}, "on_each_pair's_order": {"agree": 1, "disagree": 0}}, "all methods": {"on_each_member's_sign": {"agree": 1, "disagree": 1}, "on_each_pair's_order": {"agree": 1, "disagree": 0}}, "HSE06-D3(BJ) against r²SCAN+rVV10": {"on_each_member's_sign": {"agree": 2, "disagree": 0}, "on_each_pair's_order": {"agree": 1, "disagree": 0}, "mean_difference": -0.075, "mean_absolute_difference_as_percent_of_the_mean_size": 5.6, "mean_absolute_difference_in_changes_between_members_as_percent_of_their_mean_size": 0.7}, "rev-vdW-DF2 against r²SCAN+rVV10": {"on_each_member's_sign": {"agree": 2, "disagree": 0}, "on_each_pair's_order": {"agree": 1, "disagree": 0}, "mean_difference": 0.25, "mean_absolute_difference_as_percent_of_the_mean_size": 18.7, "mean_absolute_difference_in_changes_between_members_as_percent_of_their_mean_size": 22.1}, "RPBE against r²SCAN+rVV10": {"on_each_member's_sign": {"agree": 1, "disagree": 1}, "on_each_pair's_order": {"agree": 1, "disagree": 0}, "mean_difference": 1.18, "mean_absolute_difference_as_percent_of_the_mean_size": 88.0, "mean_absolute_difference_in_changes_between_members_as_percent_of_their_mean_size": 43.4}}}, {"quantity": "the reaction energy, in eV", "methods_and_checks": ["Plane-wave PAW DFT on slabs in the DFT code, with no zero-point terms. A learned potential proposed the structures, r²SCAN+rVV10 converged them, and any other method is a single point on those. This sort of step missed our check against measurements. Against 2 measured activation energies of water's and methanol's sticking on Si(001), with zero-point terms added, r²SCAN+rVV10 was off by 0.45 eV on average (123% of their mean size), and too low in each. On the same structures the error was 0.27 eV (74%) in HSE06-D3(BJ), 0.33 eV (92%) in rev-vdW-DF2, 0.15 eV (40%) in RPBE. An apparent activation energy of sticking is only a rough measure of the saddle's energy from the gas. No precursor was checked. RPBE has no dispersion term, so can put a state that dispersion binds, as it does a large adsorbed molecule, far too high. The methods' agreement is therefore also counted without it."], "members": [{"member": "AlMe₂(OiPr) monomer", "r²SCAN+rVV10": -2.41, "HSE06-D3(BJ)": -2.5, "rev-vdW-DF2": -1.88, "RPBE": -0.65}, {"member": "AlMe₃ monomer", "note": "Its own record lists a doubt. ", "r²SCAN+rVV10": -2.02, "HSE06-D3(BJ)": -2.07, "rev-vdW-DF2": -1.59, "RPBE": -0.87}], "agreement": {"margin": 0.03, "all methods but RPBE": {"on_each_member's_sign": {"agree": 2, "disagree": 0}, "on_each_pair's_order": {"agree": 1, "disagree": 0}}, "all methods": {"on_each_member's_sign": {"agree": 2, "disagree": 0}, "on_each_pair's_order": {"agree": 0, "disagree": 1}}, "HSE06-D3(BJ) against r²SCAN+rVV10": {"on_each_member's_sign": {"agree": 2, "disagree": 0}, "on_each_pair's_order": {"agree": 1, "disagree": 0}, "mean_difference": -0.07, "mean_absolute_difference_as_percent_of_the_mean_size": 3.2, "mean_absolute_difference_in_changes_between_members_as_percent_of_their_mean_size": 10.3}, "rev-vdW-DF2 against r²SCAN+rVV10": {"on_each_member's_sign": {"agree": 2, "disagree": 0}, "on_each_pair's_order": {"agree": 1, "disagree": 0}, "mean_difference": 0.48, "mean_absolute_difference_as_percent_of_the_mean_size": 21.7, "mean_absolute_difference_in_changes_between_members_as_percent_of_their_mean_size": 25.6}, "RPBE against r²SCAN+rVV10": {"on_each_member's_sign": {"agree": 2, "disagree": 0}, "on_each_pair's_order": {"agree": 0, "disagree": 1}, "mean_difference": 1.46, "mean_absolute_difference_as_percent_of_the_mean_size": 65.7, "mean_absolute_difference_in_changes_between_members_as_percent_of_their_mean_size": 156.4}}}]}